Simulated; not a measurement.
{"material": "A free film of monoclinic (P2₁/c) Hf0.5Zr0.5O2 with (001) faces, 8 layers of cations thick, at its crystal's own lattice, with 2 × (O replaced by 2 F) on each face of the cell", "series": ["A free film of monoclinic (P2₁/c) Hf0.5Zr0.5O2 with (001) faces, 8 layers of cations thick, at its crystal's own lattice, with both faces ended alike. What changes is the ending.", "A free film of monoclinic (P2₁/c) Hf0.5Zr0.5O2 with (001) faces, at its crystal's own lattice, with 2 × (O replaced by 2 F) on each face of the cell. What changes is the thickness.", "A free film of a compound in the phase monoclinic (P2₁/c) with (001) faces, 8 layers of cations thick, at its crystal's own lattice, with 2 × (O replaced by 2 F) on each face of the cell. What changes is the compound.", "A free film of Hf0.5Zr0.5O2 with faces that come from the fluorite cube's {100}, 8 layers of cations thick, at its crystal's own lattice, with 2 × (O replaced by 2 F) on each face of the cell. What changes is the phase and its face."], "method": "Plane-wave PAW DFT in VASP 6.6.1, with static nuclei and a 600 eV cutoff, on a neutral periodic film of Hf8Zr8O28F8 with 14 Å of vacuum and a dipole correction. It was cut from the crystal's r²SCAN+rVV10 structure (indexed on a cell of 5.109, 5.208 and 5.269 Å at 90.0°, 99.2° and 90.0°), with a face of 5.109 × 5.208 Å at 90.0°. Hf and Zr fill alternate planes, which cross the film. Energies are on a 2×2 k-mesh that is shifted off Γ. Levels are on a 2×2 one with Γ, which can miss a band's edge, and so are HSE06's energies, as differences from r²SCAN+rVV10's. One-shot HSE06 is HSE06's energy and levels on r²SCAN+rVV10's orbitals, without self-consistency. There is no vibrational energy, substrate or electrode. The learned potential PET-MAD, with an electrostatic term of ours, relaxed 1038 arrangements of a face on 1 cut of the crystal, with the inside held, and then 12 whole films. It also relaxed 3 starts made from the forms that like films take at another thickness or strain, in a smaller cell or in a like compound, or from its own with Hf and Zr exchanged. With steps from PET-MAD, r²SCAN+rVV10 relaxed 1 structure. No larger cell was searched, and no other phase unless this film or a like one fell into it. Every atom was free, with no symmetry. The other functionals' values are single points on that structure and on its crystal's. By our own marks, a film keeps its phase if at most a twentieth of its middle layers' bonds break, as few are new, and as vectors they lie within 0.42 Å of the crystal's on average. A bond that moves by over 1.2 Å counts as broken.", "known_errors": ["We have no measured energy for this sort of ending.", "The crystals' ionisation energies in HSE06, one-shot or self-consistent, against 9 from photoemission on oxides and GaN: 7% off on average (our mark is 10%), and 3 are too large in size; the changes between them are 71% off (mark 50%), and 24 of 27 go the right way. This missed our marks.", "A search with twice the effort, from another seed, found a lower form, by over 0.02 J/m², in 3 of 34 films with an ending or moved ions that keep their phase. The largest gain was 0.09 J/m², or 8% of their mean surface energy.", "The records give the forms so found, but a film with no such start may have missed as much.", "In PBEsol, Quantum ESPRESSO's energies for each area differ from VASP's by 1.1% on average, in 82 of our bare films.", "On average over the 306 of our bare Hf0.5Zr0.5O2 films that had both, one-shot HSE06 differs from self-consistent HSE06 by 0.2% in the energy for each area, +0.05 eV (+0.6%) in the ionisation energy and +0.13 eV (+2.4%) in the gap."], "thickness_at_the_crystal's_density_nm": 2.08, "r²SCAN+rVV10_phase": "Of the 70 bonds that its middle has as cut, it has broken 0, and it has made 0 new. As vectors they lie 0.01 Å from the crystal's. The coordination there is 6.8. So it keeps its phase.", "energies": {"about": "The film's energy over that of its crystal and the gases, for the area of its two faces, so it's their mean. The cell takes up 8 HF and gives off 4 H2O, as free molecules at 0 K.", "surface_energy_J_per_m2": {"r²SCAN+rVV10": -0.957, "r²SCAN": -1.099, "PBEsol": -0.909, "LDA": -1.032, "one-shot HSE06": -0.973, "HSE06": -0.977}, "the_compound's_usual_phase": "monoclinic (P2₁/c)", "the_film's_energy_over_that_phase's_crystal_and_the_gases_meV_per_cation": {"r²SCAN+rVV10": -198.2, "r²SCAN": -227.8, "PBEsol": -188.6, "LDA": -214.0, "one-shot HSE06": -201.8, "HSE06": -202.7}, "its_own_crystal's_part_of_that_meV_per_cation": {"r²SCAN+rVV10": 0.4, "r²SCAN": 0.3, "PBEsol": 0.1, "LDA": 0.3, "one-shot HSE06": 0.1, "HSE06": 0.1}, "coverage": "7.52 × (O replaced by 2 F) per nm²", "energy_of_the_change_from_the_bare_film_eV": {"for": "each (O replaced by 2 F)", "r²SCAN+rVV10": -2.398, "r²SCAN": -2.303, "PBEsol": -2.102, "LDA": -2.442, "one-shot HSE06": -2.091, "HSE06": -2.093, "methods_agree_on_the_sign": "yes"}}, "r²SCAN+rVV10_stress": {"about": "The film's stress beyond its crystal's, as the mean of its two faces. It's positive where a face would shrink, and x is along the cell's first axis.", "surface_stress_N_per_m": {"xx": -0.59, "yy": -0.6, "xy": -1.41}}, "levels_eV": {"the_top's_vacuum_over_the_bottom's": {"r²SCAN+rVV10": 0.08, "r²SCAN": 0.08, "PBEsol": 0.07, "LDA": 0.08, "HSE06": 0.11}, "about_the_edges": "Against the vacuum beside each face. The film's own edges are its last filled and first empty levels, wherever in the film they lie. The crystal's edges are those of the bulk, placed by the mean potential at the middle layers' cations, so they leave out surface states and confinement.", "the_film's_own_edges": {"r²SCAN+rVV10": {"top": {"ionisation_energy": 9.51, "electron_affinity": 5.18}, "bottom": {"ionisation_energy": 9.43, "electron_affinity": 5.09}, "gap": 4.33}, "one-shot HSE06": {"top": {"ionisation_energy": 10.25, "electron_affinity": 4.72}, "bottom": {"ionisation_energy": 10.16, "electron_affinity": 4.63}, "gap": 5.53}, "HSE06": {"top": {"ionisation_energy": 10.37, "electron_affinity": 4.93}, "bottom": {"ionisation_energy": 10.26, "electron_affinity": 4.83}, "gap": 5.44}}, "the_crystal's_edges": {"r²SCAN+rVV10": {"top": {"ionisation_energy": 9.47, "electron_affinity": 5.15}, "bottom": {"ionisation_energy": 9.38, "electron_affinity": 5.06}, "gap": 4.32}, "one-shot HSE06": {"top": {"ionisation_energy": 10.2, "electron_affinity": 4.69}, "bottom": {"ionisation_energy": 10.12, "electron_affinity": 4.61}, "gap": 5.51}, "HSE06": {"top": {"ionisation_energy": 10.32, "electron_affinity": 4.91}, "bottom": {"ionisation_energy": 10.22, "electron_affinity": 4.8}, "gap": 5.41}}, "change_in_the_crystal's_ionisation_energy_from_the_bare_film_as_the_faces'_mean": {"r²SCAN+rVV10": 1.76, "one-shot HSE06": 1.76, "HSE06": 1.89, "methods_agree_on_the_sign": "yes"}}, "r²SCAN+rVV10_structure": {"about": "Coordinations are Hoppe's effective ones, with their weighted bond lengths. An anion's charge is Bader's, with its hydrogens'. A face's anions are those down to 1.2 Å under its outer layer of cations.", "space_group_within_0.05_A": "P1", "its_cut_leaves_two_like_faces": true, "the_crystal": {"coordination": 6.7, "bond_A": 2.134, "bader_charge_e": 2.66, "anions": ["4 O on 3 cations at 2.09 Å, -1.31 e", "4 O on 4 cations at 2.20 Å, -1.36 e"]}, "layers_of_cations_from_the_top": {"coordination": [6.5, 6.8, 6.8, 6.8, 6.8, 6.8, 6.8, 6.6], "bond_A": [2.081, 2.137, 2.134, 2.134, 2.135, 2.135, 2.137, 2.084], "bader_charge_e": [2.76, 2.66, 2.66, 2.66, 2.66, 2.66, 2.66, 2.76]}, "spacings_between_them_A": [2.635, 2.596, 2.599, 2.599, 2.598, 2.594, 2.628], "their_changes_from_the_crystal's_percent": [1.3, -0.2, -0.1, -0.1, -0.1, -0.3, 1.0], "each_face's_anions_and_any_foreign_ones_inside": {"top": ["1 F on 1 cation at 1.89 Å, -0.65 e", "3 F on 2 cations at 2.09 Å, -0.74 e", "1 O on 3 cations at 2.10 Å, -1.30 e"], "bottom": ["1 F on 1 cation at 1.89 Å, -0.66 e", "3 F on 2 cations at 2.09 Å, -0.74 e", "1 O on 3 cations at 2.09 Å, -1.30 e"]}, "cell_A": [[5.109, 0.0, 0.0], [0.0, 5.208, 0.0], [0.0, 0.0, 36.3]], "fractional_positions": {"F": "0.5501 0.8879 0.8078; 0.2181 0.2711 0.7824; 0.1000 0.7469 0.7794; 0.7742 0.1546 0.7557; 0.2422 0.8511 0.2447; 0.9084 0.2472 0.2192; 0.7972 0.7348 0.2162; 0.4574 0.1107 0.1922", "Zr": "0.4265 0.9479 0.7596; 0.5167 0.5386 0.6842; 0.6028 0.9569 0.6127; 0.6849 0.5385 0.5410; 0.7675 0.9564 0.4694; 0.8500 0.5384 0.3979; 0.9313 0.9568 0.3265; 0.0132 0.5312 0.2563", "Hf": "0.0048 0.4639 0.7421; 0.0878 0.0391 0.6722; 0.1695 0.4564 0.6007; 0.2523 0.0389 0.5292; 0.3349 0.4562 0.4576; 0.4168 0.0384 0.3860; 0.5011 0.4577 0.3145; 0.5901 0.0472 0.2399", "O": "0.6531 0.6519 0.7385; 0.3059 0.2322 0.7159; 0.2026 0.7510 0.7117; 0.8644 0.3460 0.6898; 0.7399 0.8458 0.6666; 0.3909 0.2584 0.6447; 0.2901 0.7403 0.6400; 0.9468 0.1546 0.6190; 0.8241 0.6514 0.5949; 0.4735 0.2383 0.5734; 0.3737 0.7557 0.5682; 0.0288 0.3397 0.5476; 0.9071 0.8434 0.5232; 0.5562 0.2566 0.5019; 0.4564 0.7391 0.4966; 0.1116 0.1551 0.4760; 0.9896 0.6513 0.4517; 0.6387 0.2385 0.4303; 0.5388 0.7561 0.4251; 0.1947 0.3407 0.4043; 0.0710 0.8449 0.3802; 0.7218 0.2560 0.3585; 0.6208 0.7379 0.3539; 0.2792 0.1512 0.3324; 0.1511 0.6438 0.3095; 0.8087 0.2445 0.2868; 0.7061 0.7616 0.2828; 0.3651 0.3462 0.2606"}}, "run_times": ["a crystal's r²SCAN+rVV10 relaxation in VASP, with steps from PET-MAD, 2 runs (12 atoms): 255 to 263 s each on 16 vCPUs (AMD EPYC).", "a search of the faces with the learned potential PET-MAD, 5 runs (48 to 52 atoms): 166 to 269 s each on 16 vCPUs (AMD EPYC, Intel Xeon).", "a film's r²SCAN+rVV10 relaxation in VASP, with steps from PET-MAD, 3 runs (48 to 52 atoms): 699 to 2,208 s each on 16 vCPUs (AMD EPYC, Intel Xeon).", "relaxations with the learned potential PET-MAD, 3 runs (48 to 52 atoms): 26 to 63 s each on 8 vCPUs (AMD EPYC, Intel Xeon).", "a film's single points in VASP, in r²SCAN+rVV10, r²SCAN, PBEsol and the LDA, with Bader's charges by critic2, 2 runs (48 to 52 atoms): 1,203 to 1,218 s each on 16 vCPUs (AMD EPYC).", "a film's one-shot HSE06 single point in VASP, after one in r²SCAN+rVV10, 2 runs (48 to 52 atoms): 736 to 858 s each on 16 vCPUs (AMD EPYC).", "a film's HSE06 single point in VASP, after one in r²SCAN+rVV10, 2 runs (48 to 52 atoms): 3,801 to 7,557 s each on 32 vCPUs (AMD EPYC).", "a crystal's single points in VASP, in r²SCAN+rVV10, r²SCAN, PBEsol and the LDA, with Bader's charges by critic2 (12 atoms): 230 s on 8 vCPUs (AMD EPYC).", "a crystal's one-shot HSE06 single point in VASP, after one in r²SCAN+rVV10, 3 runs (12 atoms): 151 to 210 s each on 8 vCPUs (AMD EPYC).", "a crystal's HSE06 single point in VASP, after one in r²SCAN+rVV10 (12 atoms): 619 s on 16 vCPUs (Intel Xeon).", "a crystal's single points in VASP, in r²SCAN+rVV10, r²SCAN, PBEsol and the LDA, with Bader's charges by critic2, 2 runs (12 atoms): 261 to 322 s each on 16 vCPUs (AMD EPYC).", "a crystal's HSE06 single point in VASP, after one in r²SCAN+rVV10, 2 runs (12 atoms): 861 to 929 s each on 32 vCPUs (AMD EPYC).", "a molecule's r²SCAN+rVV10 relaxation in VASP, and its single points in the other functionals, 2 runs (2 to 3 atoms): 457 to 496 s each on 16 vCPUs (AMD EPYC)."]}